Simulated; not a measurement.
{"title": "As in place of Si, by its depth in Cl-covered Si(110)", "sort": "surface segregation", "process": "epitaxy on Si from the vapour, or its doping, pretreatment or contamination", "equation": "As (deep) + Si (shallow) → As (shallow) + Si (deep)", "surface": "Cl-covered Si(110): unreconstructed. Each dangling bond bears Cl. That layer is crowded, so taking an atom from it also relieves strain.", "series": [{"series": "surface segregation, as the face changes (dopant: As; crystal: Si; cover: Cl)", "what_changes": "the face", "here": "(110)"}, {"series": "surface segregation, as the cover changes (dopant: As; crystal: Si; face: (110))", "what_changes": "the cover", "here": "Cl"}, {"series": "surface segregation, as the dopant changes (crystal: Si; face: (110); cover: Cl)", "what_changes": "the dopant", "here": "As"}, {"series": "surface segregation, as the crystal changes (dopant: As; face: (110); cover: Cl)", "what_changes": "the crystal", "here": "Si"}], "method": {"slab": "The slab has 9 atomic layers, and was built at the bulk's r²SCAN+rVV10 lattice constants. Its lowest layer is held, as is the underside's ending of H. The top's reconstruction and cover were chosen, and weren't tested against others. The dopant was relaxed from the lattice's sites. No other form, such as an interstitial, was searched for. For this record DFT relaxed all but the 24 held atoms of the slab's 132 (Si₁₀₇AsH₁₂Cl₁₂), in a periodic cell of 11.53 by 10.87 Å at 90° (1.25 nm²) that is 30 Å high.", "dft": "Plane-wave PAW DFT in our DFT code, with a cutoff of 510 eV (around which the plane waves fade out), a 2×2 mesh of k-points shifted from Γ by 0.5 and 0.5 of a step, Gaussian smearing of 0.02 eV and a dipole correction. Each gas is one molecule in a box, at the same cutoff. Structures were converged on r²SCAN+rVV10's own forces, to 0.03 eV/Å unless a doubt says otherwise, by our optimiser, in which a learned potential only chooses the next point. Each energy is then a single point with a search for lower electronic states, magnetic ones included. The values in HSE06-D3(BJ), rev-vdW-DF2, RPBE and ωB97M-V are such single points on r²SCAN+rVV10's structures, and not those methods' own minima or saddles. RPBE has no dispersion term, so can put a state that dispersion binds, as it does a large adsorbed molecule, far too high.", "search": "Each slab was relaxed by DFT from the built lattice, with no search for rebuilt forms, so a lower form may exist.", "warnings": "The optimiser's points go through the program's interface for dynamics, which can warn of a trajectory's energy whenever the search jumps to an unrelated structure. A real change of electronic state at a given structure shows against its single point, and is then listed as a doubt."}, "known_errors": ["This sort of step missed our check against measurements. Against 6 measured segregation enthalpies on Si(001) and Ge(001), r²SCAN+rVV10 was off by 0.29 eV on average (53% of their mean size), and too low in 4. On the same structures the error was 0.30 eV (53%) in HSE06-D3(BJ), 0.26 eV (47%) in rev-vdW-DF2, 0.28 eV (51%) in RPBE. Of 9 differences over 0.3 eV between those cases, r²SCAN+rVV10 had the right sign in 8, and was off by 0.39 eV (72%) on average. The references are all one laboratory's, from growth that may not have reached equilibrium, and no compound was checked.", "On our structures, mostly of non-metals, VASP's single points repeated 133 of r²SCAN+rVV10's barriers to 0.008 eV on average (1% of their mean size), and 159 reaction energies to 0.012 eV (1%). A finer k-mesh moved such values by under 0.01 eV on average (under 1%), and by 0.17 eV at most.", "Segregation energies can depend more on the k-mesh than that average, where the dopant gives a carrier. A dopant can also give its carrier to the surface's own states, and its energy then needn't have levelled off by the deep reference's layer.", "Energies are electronic ones, extrapolated to no smearing, with no zero-point, thermal or entropy terms and no spin–orbit coupling. They hold for this slab and coverage, and the slab's size wasn't varied for this case."], "values": [{"quantity": "segregation energy to the top atomic layer", "definition": "The neutral slab's energy with the As atom there, less that with it in the sixth atomic layer, so it's negative where the shallower site is favoured. There is one As atom to 125 Å² of the face, so neither state is the dilute bulk's. In a covered site the As atom starts bonded to that site's Cl.", "eV": {"r²SCAN+rVV10": 0.34, "HSE06-D3(BJ)": 0.47, "rev-vdW-DF2": 0.25, "RPBE": 0.21}, "agreement": "The slab's 3 methods with dispersion agree on the sign, and span 0.22 eV, or 65% of r²SCAN+rVV10's value. RPBE, without dispersion, has the same sign as r²SCAN+rVV10."}, {"quantity": "segregation energy to the second atomic layer", "definition": "As for the value before, at this site.", "eV": {"r²SCAN+rVV10": 0.04, "HSE06-D3(BJ)": 0.09, "rev-vdW-DF2": 0.03, "RPBE": 0.09}, "agreement": "The slab's 3 methods with dispersion agree on the sign, and span 0.06 eV. RPBE, without dispersion, has the same sign as r²SCAN+rVV10."}, {"quantity": "segregation energy to the third atomic layer", "definition": "As for the value before, at this site.", "eV": {"r²SCAN+rVV10": 0.05, "HSE06-D3(BJ)": 0.06, "rev-vdW-DF2": 0.04, "RPBE": 0.04}, "agreement": "The slab's 3 methods with dispersion agree on the sign, and span 0.02 eV. RPBE, without dispersion, has the same sign as r²SCAN+rVV10."}, {"quantity": "segregation energy to the fourth atomic layer", "definition": "As for the value before, at this site.", "eV": {"r²SCAN+rVV10": 0.0, "HSE06-D3(BJ)": 0.0, "rev-vdW-DF2": 0.0, "RPBE": 0.0}, "agreement": "The slab's 3 methods with dispersion span 0.00 eV."}, {"quantity": "segregation energy to the top atomic layer, with that site's Cl gone to the gas as ½ Cl₂", "definition": "The energy of the slab with a bare As atom in its top layer and of half a Cl₂ molecule, less that of the wholly covered slab with the As atom in the sixth atomic layer.", "eV": {"r²SCAN+rVV10": 0.23, "HSE06-D3(BJ)": 0.21, "rev-vdW-DF2": 0.1, "RPBE": -0.44}, "agreement": "The slab's 3 methods with dispersion agree on the sign, and span 0.13 eV, or 57% of r²SCAN+rVV10's value. RPBE, without dispersion, has the opposite sign to r²SCAN+rVV10."}], "notes": ["HSE06-D3(BJ)'s values are less sure, since the program warned of the state “As in the second atomic layer”, the state “As in the third atomic layer”, the state “As in the fourth atomic layer” and the state “As in the sixth atomic layer” (gap may close)."], "states": {"about": "All of these are r²SCAN+rVV10's, unless a key names another method. An atom's number is its place in the cell, and a bonded neighbour is any atom within about 1.3 times the sum of the covalent radii, which at a saddle can be a mere contact. Bader's charges are left out where their basins were doubtful, and on a slab with covalent bonds between like atoms, where their signs can mislead. Löwdin's are on another scale, and are too positive by the electrons that their orbitals miss, as their mean shows. Atoms' moments are Hirshfeld's. A slab's gap and edges are those of the whole thin slab at its k-points, surface states and underside included, so they aren't the material's own. Those points omit Γ, so they can overstate even the slab's gap, and serve only to compare states. Where a molecule has no bound empty level, its LUMO is a state of its box. The dipole is the whole cell's, and is positive where its positive end is on top.", "each": [{"state": "As in the top atomic layer", "formula": "Si₁₀₇AsH₁₂Cl₁₂", "forms_relaxed_by_dft": 1, "bonded_neighbours_Å": {"As5": "Cl131 2.38, Si2 2.39, Si3 2.39, Si17 2.47"}, "loewdin_charges_e": {"As5": 0.19, "mean of all atoms": 0.04}, "moments_muB": {"cell": 1.0, "Cl131": 0.3, "As5": 0.25, "Si17": 0.15}, "gap_eV": {"r²SCAN+rVV10": 0.71, "HSE06-D3(BJ)": 1.12}, "band_edges_from_the_vacuum_eV": {"r²SCAN+rVV10": {"highest_filled": -5.98, "lowest_empty": -5.27}, "HSE06-D3(BJ)": {"highest_filled": -6.24, "lowest_empty": -5.12}}, "dipole_e_Å": -1.0, "positions_Å": "Si2 3.88 1.42 22.48; Si3 7.65 1.42 22.48; As5 5.77 2.86 22.77; Si17 5.77 4.04 20.60; Cl131 5.77 2.93 25.15"}, {"state": "As in the second atomic layer", "formula": "Si₁₀₇AsH₁₂Cl₁₂", "forms_relaxed_by_dft": 1, "bonded_neighbours_Å": {"As17": "Si5 2.36, Si29 2.41, Si21 2.42, Si20 2.42"}, "loewdin_charges_e": {"As17": -0.01, "mean of all atoms": 0.04}, "moments_muB": {"cell": 1.0}, "gap_eV": {"r²SCAN+rVV10": 0.08, "HSE06-D3(BJ)": 0.16}, "band_edges_from_the_vacuum_eV": {"HSE06-D3(BJ)": {"highest_filled": -4.62, "lowest_empty": -4.46}}, "dipole_e_Å": -0.64, "positions_Å": "Si5 5.77 2.68 22.42; As17 5.77 4.11 20.54; Si20 3.77 5.47 20.69; Si21 7.76 5.47 20.69; Si29 5.77 2.65 18.61"}, {"state": "As in the third atomic layer", "formula": "Si₁₀₇AsH₁₂Cl₁₂", "forms_relaxed_by_dft": 1, "bonded_neighbours_Å": {"As29": "Si17 2.42, Si27 2.43, Si26 2.43, Si41 2.44"}, "loewdin_charges_e": {"As29": 0.01, "mean of all atoms": 0.04}, "moments_muB": {"cell": 1.0}, "gap_eV": {"r²SCAN+rVV10": 0.1, "HSE06-D3(BJ)": 0.19}, "band_edges_from_the_vacuum_eV": {"r²SCAN+rVV10": {"highest_filled": -4.81, "lowest_empty": -4.71}, "HSE06-D3(BJ)": {"highest_filled": -4.8, "lowest_empty": -4.61}}, "dipole_e_Å": -0.72, "positions_Å": "Si17 5.77 4.14 20.69; Si26 3.78 1.32 18.74; Si27 7.75 1.32 18.74; As29 5.77 2.72 18.72; Si41 5.77 4.14 16.73"}, {"state": "As in the fourth atomic layer", "formula": "Si₁₀₇AsH₁₂Cl₁₂", "forms_relaxed_by_dft": 1, "bonded_neighbours_Å": {"As41": "Si29 2.43, Si44 2.43, Si45 2.43, Si53 2.44"}, "loewdin_charges_e": {"As41": 0.01, "mean of all atoms": 0.04}, "moments_muB": {"cell": 1.0}, "gap_eV": {"r²SCAN+rVV10": 0.1, "HSE06-D3(BJ)": 0.18}, "band_edges_from_the_vacuum_eV": {"HSE06-D3(BJ)": {"highest_filled": -4.89, "lowest_empty": -4.71}}, "dipole_e_Å": -0.79, "positions_Å": "Si29 5.77 2.66 18.79; As41 5.77 4.07 16.81; Si44 3.78 5.48 16.81; Si45 7.75 5.48 16.81; Si53 5.77 2.66 14.82"}, {"state": "As in the sixth atomic layer", "formula": "Si₁₀₇AsH₁₂Cl₁₂", "forms_relaxed_by_dft": 1, "bonded_neighbours_Å": {"As65": "Si77 2.43, Si53 2.43, Si68 2.43, Si69 2.43"}, "loewdin_charges_e": {"As65": 0.01, "mean of all atoms": 0.04}, "moments_muB": {"cell": 1.0}, "gap_eV": {"r²SCAN+rVV10": 0.1, "HSE06-D3(BJ)": 0.18}, "band_edges_from_the_vacuum_eV": {"HSE06-D3(BJ)": {"highest_filled": -4.97, "lowest_empty": -4.79}}, "dipole_e_Å": -0.9, "positions_Å": "Si53 5.77 2.67 14.96; As65 5.77 4.08 12.97; Si68 3.78 5.49 12.97; Si69 7.75 5.49 12.97; Si77 5.77 2.67 10.99"}, {"state": "As in the top atomic layer, without that site's Cl", "formula": "Si₁₀₇AsH₁₂Cl₁₁", "forms_relaxed_by_dft": 1, "bonded_neighbours_Å": {"As5": "Si17 2.36, Si3 2.37, Si2 2.37"}, "loewdin_charges_e": {"As5": -0.08, "mean of all atoms": 0.04}, "gap_eV": {"r²SCAN+rVV10": 1.49, "HSE06-D3(BJ)": 1.9}, "band_edges_from_the_vacuum_eV": {"r²SCAN+rVV10": {"highest_filled": -6.18, "lowest_empty": -4.69}, "HSE06-D3(BJ)": {"highest_filled": -6.5, "lowest_empty": -4.6}}, "dipole_e_Å": -0.82, "positions_Å": "Si2 3.94 1.50 22.49; Si3 7.59 1.50 22.49; As5 5.77 3.00 22.69; Si17 5.77 4.04 20.57"}, {"state": "Cl₂ in the gas", "formula": "Cl₂", "bonded_neighbours_Å": {"Cl1": "Cl2 1.99"}, "loewdin_charges_e": {"Cl1": 0.05, "mean of all atoms": 0.05}, "homo_lumo_gap_eV": {"r²SCAN+rVV10": 3.47, "HSE06-D3(BJ)": 4.75}}]}, "run_times": ["r²SCAN+rVV10 relaxation in our DFT code, with the learned potential PET-MAD choosing the steps, 6 runs (131 to 132 atoms): 119 to 2,692 s each on 16 vCPUs (AMD EPYC, Intel Xeon).", "r²SCAN+rVV10 single point in our DFT code, with a search for lower electronic states, 6 runs (131 to 132 atoms): 121 to 694 s each on 16 vCPUs (AMD EPYC, Intel Xeon).", "r²SCAN+rVV10 relaxation of a molecule in our DFT code, with the learned potential PET-MAD choosing the steps (2 atoms): 25 s on 8 vCPUs (AMD EPYC).", "r²SCAN+rVV10 single point of a molecule in our DFT code, with a search for lower electronic states (2 atoms): 19 s on 8 vCPUs (AMD EPYC).", "rev-vdW-DF2 single point in our DFT code, with a search for lower electronic states, 6 runs (131 to 132 atoms): 67 to 647 s each on 16 vCPUs (AMD EPYC, Intel Xeon).", "RPBE single point in our DFT code, with a search for lower electronic states, 6 runs (131 to 132 atoms): 66 to 300 s each on 16 vCPUs (AMD EPYC, Intel Xeon, Intel Xeon 6975P-C, Intel Xeon Platinum 8488C).", "HSE06-D3(BJ) single point in our DFT code, with a search for lower electronic states, 6 runs (131 to 132 atoms): 510 to 1,229 s each on 16 vCPUs (AMD EPYC, Intel Xeon).", "a run of our DFT code that needed more memory (131 atoms): 1,249 s on 16 vCPUs (AMD EPYC).", "ωB97M-V single point in our DFT code, with a search for lower electronic states (131 atoms): 1,740 s on 32 vCPUs (Intel Xeon).", "rev-vdW-DF2 single point of a molecule in our DFT code, with a search for lower electronic states (2 atoms): 15 s on 8 vCPUs (Intel Xeon).", "RPBE single point of a molecule in our DFT code, with a search for lower electronic states (2 atoms): 8 s on 8 vCPUs (Intel Xeon).", "HSE06-D3(BJ) single point of a molecule in our DFT code, with a search for lower electronic states (2 atoms): 13 s on 8 vCPUs (Intel Xeon).", "ωB97M-V single point of a molecule in our DFT code, with a search for lower electronic states (2 atoms): 32 s on 8 vCPUs (Intel Xeon)."]}